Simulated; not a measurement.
{"formula": "Hg2TeS", "space_group": "P-4m2", "property": "surface energy and work function", "of": {"face": "(1 0 0)", "termination": "half a plane of HgTe, with HgS at 2.20 Å beneath it as cut"}, "method": {"name": "r²SCAN+rVV10 on a slab", "program": "dft", "known_error": "In our r²SCAN tests, work functions were 0.2 eV too low on average and up to 0.7 (37 faces of 16 crystals), and five elements' mean surface energies within 21% of measurement; compounds' are untested."}, "notes": ["The surface stress is rough: in our test on one face of a metal, it went from 0.8 to 1.9 N/m with the mesh and the thickness.", "The cut leaves half of one plane on each side, and a face that ends in a whole plane can have very different values.", "The cut breaks 7.3 Hg–Te (2.79 Å) and 3.7 Hg–S (2.60 Å) bonds per nm², for the two new faces together.", "The slab is bare and stoichiometric. A learned potential (PET-OMat) chose its cut and starting positions, from which r²SCAN+rVV10 relaxed it, with its middle held. A reconstruction may have been missed, and no other thickness was tried.", "The values leave out spin–orbit coupling."], "caution": "Some of these results are doubtful; see the notes after them.", "structure": {"cell": {"a": 4.406, "c": 6.179}, "sites": [["Hg", "2g", 0, 0.5, 0.278], ["Te", "1a", 0, 0, 0], ["S", "1c", 0.5, 0.5, 0.5]], "relaxed_in": "r²SCAN+rVV10", "starting_structure": "a calculated one from the Open Quantum Materials Database", "slab": {"atoms": 32, "thickness_A": 17.6, "surface_cell": {"a": 6.18, "b": 8.81, "gamma": 90.0}}}, "values": {"surface_energy_J_per_m2": 0.37, "work_function_eV": null, "tensile_surface_stress_averaged_over_directions_N_per_m": 0.1, "outer_atoms_move_out_from_slab_middle_A": {"Hg": -1.0, "Te": 0.41}}, "ground_state": {"method": "r²SCAN+rVV10", "program": "dft", "energy_above_hull_meV_per_atom": 53, "magnetic_order": "none"}, "notes_on_the_results": {"notes": ["The crystal has next to no gap, but the slab has one of 0.35 eV, and its Fermi level is taken at the middle of that. So its levels are unreliable, and aren't given as values.", "Relaxing moves Hg atoms by up to 1.3 Å, so the values are of a face that has rearranged, and may no longer end as it was cut.", "The atoms of so soft a crystal can stay where the learned potential left them, with forces under the limit, so the outer atoms' moves are unsure.", "Another cut of this face gives 0.27 J/m², as the mean of its two sides.", "The remaining notes are on the crystal's structure and ground state.", "Another structure of this formula, one from Alexandria in space group I-42d, lies 18 meV per atom below the crystal.", "The ground state's bands, in r²SCAN+rVV10, touch or overlap only slightly, and that functional can close a real gap."]}, "run_times": {"this_property": ["The learned potential PET-OMat, first guess at the structure, which DFT may not use (4 atoms): 9 s on 4 vCPUs (AMD EPYC).", "The learned potential PET-OMat, screening and relaxations of candidate slabs, 3 runs (at most 112 atoms): from 42 s (1 face) to 3.5 min (12 faces) on 16 vCPUs, summing to 5.2 min.", "r²SCAN+rVV10 relaxation in a fixed cell, 4 runs (cell with vacuum): from 33 s (16 atoms, 54 k-points, 4 steps) to 1.8 min (32 atoms, 30 k-points, 7 steps) on 16 vCPUs (AMD EPYC), summing to 4.1 min.", "r²SCAN+rVV10 single point, 6 runs: from 11 s (8 atoms, 891 k-points) to 86 s (32 atoms, 63 k-points, cell with vacuum) on 16 vCPUs (AMD EPYC), summing to 3.9 min.", "r²SCAN+rVV10 single point, 2 runs (4 atoms): 31 s (1,755 k-points) and 57 s (1,701 k-points) on 4 vCPUs (AMD EPYC).", "r²SCAN+rVV10 single point with band energies, 4 runs (cell with vacuum): from 35 s (16 atoms, 117 k-points, bands at 26 k-points) to 2.1 min (32 atoms, 63 k-points, bands at 20 k-points) on 16 vCPUs (AMD EPYC), summing to 4.4 min.", "Together these used 4.8 vCPU-hours.", "These runs were for 4 cuts of its faces together."]}}